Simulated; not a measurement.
{"formula": "Sc4Pt2Ag", "space_group": "R-3m", "property": "Bader charges", "method": {"name": "r²SCAN, with Bader's analysis of the density", "program": "our DFT code", "known_error": "In our tests on over 100 crystals, our DFT code's and VASP's mean charges of an element differed by 0.01 e in the median, and by about 0.3 e at most, in perchlorates, where our DFT code's match a calculation with all the electrons."}, "notes": ["A Bader charge is not an oxidation state: in a salt it's usually smaller, and in an alloy it also counts how the atoms share the space.", "Our own script averages the atoms' charges, and gives any maximum of the density on a bond between two like atoms of a non-metal or metalloid to those atoms.", "Electrons between the atoms, as in an electride, count as an atom's unless the density has a maximum there.", "The values leave out spin–orbit coupling."], "values": {"mean_charges_e": {"Sc": 1.57, "Pt": -2.64, "Ag": -1.01}, "mean_basin_volumes_Å3": {"Sc": 11.8, "Pt": 35.3, "Ag": 22.1}}, "structure": {"cell": {"a": 4.655, "c": 22.411}, "sites": [["Sc", "6c", 0, 0, 0.1292], ["Sc", "6c", 0, 0, 0.3806], ["Pt", "6c", 0, 0, 0.2514], ["Ag", "3a", 0, 0, 0]], "relaxed_in": "r²SCAN", "starting_structure": "a calculated one from the Alexandria database"}, "ground_state": {"method": "r²SCAN", "program": "our DFT code", "energy_above_hull_meV_per_atom": 44, "magnetic_order": "none"}, "run_times": {"this_property": ["Our DFT code, r²SCAN single point with Bader charges (7 atoms, 784 k-points): 21 s on 4 vCPUs (AMD EPYC)."]}}